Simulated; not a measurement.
{"formula": "MnSn2SbSe5", "space_group": "Cmc2_1", "property": "altermagnetism and spin splitting", "method": {"name": "r²SCAN+rVV10", "program": "dft", "known_error": "Its classing of a given order agreed with a second analysis for all 137 antiferromagnets in our tests, so it is as sure as the calculated order and structure."}, "notes": ["The values leave out spin–orbit coupling.", "The remaining notes are on the crystal's structure and ground state.", "r²SCAN+rVV10 can choose the wrong magnetic order, or give one to a crystal that really has none."], "caution": "The crystal's structure or ground state is in some doubt; see the notes after the results.", "structure": {"cell": {"a": 4.024, "b": 17.89, "c": 12.804}, "sites": [["Mn", "4a", 0, 0.0339, 0], ["Sn", "4a", 0, 0.3725, 0.1682], ["Sn", "4a", 0, 0.3916, 0.781], ["Sb", "4a", 0, 0.2832, 0.4576], ["Se", "4a", 0, 0.021, 0.676], ["Se", "4a", 0, 0.0979, 0.4347], ["Se", "4a", 0, 0.156, 0.0934], ["Se", "4a", 0, 0.2354, 0.8033], ["Se", "4a", 0, 0.4226, 0.3908]], "relaxed_in": "r²SCAN+rVV10", "starting_structure": "a calculated one from the Alexandria database"}, "values": {"is_altermagnet": false, "largest_spin_moment_within_a_sphere_μB": 3.76, "best_other_order_less_best_altermagnet_meV_per_magnetic_atom": -32}, "ground_state": {"method": "r²SCAN+rVV10", "program": "dft", "energy_above_hull_meV_per_atom": 66, "magnetic_order": "antiferromagnetic"}, "notes_on_the_results": {"notes": ["In the calculated order, spins are opposed in all of the Mn–Mn pairs at 4.02 Å. The real crystal's pattern can be another.", "It isn't an altermagnet, since a translation takes one spin's atoms to the other's, which makes the two spins' bands the same at every k-point. Of the orders that were searched, the best altermagnet lies 32 meV per Mn higher. That compares the best order of each sort on the structure and k-points of the search's rougher runs, and so leaves out what each gains by relaxing.", "The remaining notes are on the crystal's structure and ground state.", "The ground state's band edges weren't searched for again with spin–orbit coupling, so its gap with that may be too wide.", "Calculated moments can open a gap as narrow as this crystal's in one that is really a metal, as r²SCAN's do in TaSe₂, though a real gap may also be wider."]}}